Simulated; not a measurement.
{"formula": "CuGaCl4", "space_group": "P-42c", "property": "second-order optical susceptibility", "method": {"name": "r²SCAN perturbation theory to third order, for the electrons at low frequency with the ions held", "program": "The DFT code, with our own scripts for the figures over directions", "known_error": "In our tests on 17 crystals with gaps over 1.5 eV in r²SCAN, a main entry was typically 15% from the one measured with infrared light and at worst 3 times it, in NaNO₂, and small entries were far rougher."}, "notes": ["The response has local fields but no excitons, and keeps r²SCAN's own gap, which is about 2.3 eV on its k-mesh, though a mesh can miss the band edges.", "d is half of χ⁽²⁾, in Voigt's notation with x, y and z along a, b and c. Symmetry, and Kleinman's at low frequency, gives the entries that aren't listed, and all change sign in the inverted crystal.", "A powder's d is Kurtz and Perry's root mean square over orientations, which ignores phase matching. The largest d is a size, without its sign.", "Miller's ratio is the powder's d over the cube of the mean linear susceptibility.", "Copper's filled 3d levels lie too high in r²SCAN, which often makes the gap far too narrow, so the electrons' response may be several times too large.", "The remaining notes are on the crystal's structure and ground state.", "r²SCAN puts Cu's and Ag's filled d levels too high, so such a compound's gap is typically 1 to 2 eV too narrow, and can close."], "values": {"powder_d_pm_per_V": 0.24, "largest_d_with_pump_and_harmonic_polarised_alike_pm_per_V": 0.32, "light_polarised_for_that_d": "at θ = 55° from z and φ = 45° from x", "d_pm_per_V": {"d14": -0.28}, "refractive_indices_for_light_polarised": {"across c": 1.758, "along c": 1.827}, "miller_ratio_pm_per_V": 0.023}, "structure": {"cell": {"a": 5.43, "c": 10.141}, "sites": [["Cu", "2e", 0, 0, 0], ["Ga", "2b", 0.5, 0, 0.25], ["Cl", "8n", 0.2358, 0.2665, 0.6261]], "relaxed_in": "r²SCAN", "starting_structure": "a measured one from the Crystallography Open Database"}, "ground_state": {"method": "r²SCAN", "program": "dft", "energy_above_hull_meV_per_atom": 0, "magnetic_order": "none"}, "run_times": {"this_property": ["r²SCAN DFPT Raman tensors and χ⁽²⁾ with their ground state (12 atoms, 75 k-points, further k-points of its own for the field's response): 1.7 min on 16 vCPUs (Intel Xeon)."]}}